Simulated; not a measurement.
{"formula": "Sc2Mg", "space_group": "C2/m", "property": "electric field gradients and quadrupole couplings", "method": {"name": "r²SCAN", "program": "dft", "known_error": "In our tests on 74 crystals, none a known magnet or with a U, 83 quadrupole couplings lay typically 10% from the measured ones, but small ones can be far off, and in four salts with nearly degenerate d orbitals Fe's Mössbauer splittings were mostly 1.6 to 3 times too large."}, "notes": ["The gradients are for atoms at rest. Vzz is the tensor's principal value of largest size. A coupling is the size of eQVzz/h, for the isotope's tabulated quadrupole moment Q (Stone, IAEA, INDC(NDS)-0833, 2021). A site's number counts its element's sites in the structure's order.", "The gradients are those of the magnetic state, whose order, uneven filling of the orbitals or slight distortion can give a site a gradient or an asymmetry that the structure's symmetry forbids. Where it makes a site's atoms differ, the largest is given. An NQR line leaves out the hyperfine field of that order, which would split it.", "The remaining notes are on the crystal's structure and ground state.", "r²SCAN can give a metal moments that are too large, or that the real one lacks, and can choose the wrong order."], "caution": "Some of these results are doubtful; see the notes after them.", "structure": {"cell": {"a": 11.967, "b": 3.259, "c": 7.723, "beta": 104.53}, "sites": [["Sc", "4i", 0.0261, 0, 0.3077], ["Sc", "4i", 0.3043, 0, 0.3647], ["Mg", "4i", 0.3609, 0, 0.9757]], "relaxed_in": "r²SCAN", "starting_structure": "a calculated one from the Alexandria database"}, "values": {"sites": {"Sc1": {"Vzz_1e21_V_per_m2": -0.87, "asymmetry": 0.76, "Vzz_axis": "at 77° to its shortest bond (to Sc)", "isotope": "45Sc", "quadrupole_coupling_size_MHz": 4.61, "highest_NQR_line_MHz": 0.927}, "Sc2": {"Vzz_1e21_V_per_m2": 0.79, "asymmetry": 0.3, "Vzz_axis": "at 44° to its shortest bond (to Sc)", "isotope": "45Sc", "quadrupole_coupling_size_MHz": 4.21, "highest_NQR_line_MHz": 0.894}, "Mg": {"Vzz_1e21_V_per_m2": -1.15, "asymmetry": 0.19, "isotope": "25Mg", "quadrupole_coupling_size_MHz": 5.55, "highest_NQR_line_MHz": 1.65}}}, "ground_state": {"method": "r²SCAN", "program": "dft", "energy_above_hull_meV_per_atom": 27, "magnetic_order": "antiferromagnetic"}, "notes_on_the_results": {"notes": ["At Mg, a coarser mesh of k-points may change the gradient by up to a quarter, or by 0.04 × 10²¹ V/m² where it is small.", "The remaining notes are on the crystal's structure and ground state.", "Another structure of this formula, one from the Materials Project in space group Cmcm, lies 21 meV per atom below the crystal."]}, "run_times": {"this_property": ["r²SCAN single point with electric field gradients, 2 runs (12 atoms, spin-polarised): 3.4 min (336 k-points) and 9.5 min (624 k-points) on 16 vCPUs."]}}